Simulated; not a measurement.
{"material": "Lu5Pt3", "space_group": "P6_3/mcm (193)", "method": "Plane-wave PAW DFT in our DFT code, on a perfect, fully ordered crystal, which may really be disordered, or stable only at another pressure or temperature. The main method, r²SCAN, relaxed it at 0 K within its space group, and searched its primitive cell for a lower electronic or magnetic state. Its Fermi surface is in r²SCAN, PBEsol, LAK (the meta-GGA of Lebeda, Aschebrock and Kümmel), HSE06 and r²SCAN with spin–orbit coupling, all from that structure and any moments, with no further search. Spin–orbit coupling is left out unless it's named. The interpolated bands were cut into sheets at a row of energies, for a thermal mean at 295 K, and Chambers's formula was summed over the electrons' semiclassical orbits on them, without magnetic breakdown. Except in any section on phonons, the scattering isn't calculated. Every state is assumed to have either the same mean free path λ or the same relaxation time, whose size then cancels from the weak-field Hall coefficient. In r²SCAN, PBEsol, LAK, HSE06 and r²SCAN with spin–orbit coupling the sheets are the program's coarser ones, since the run with the usual ones failed. The Hall tensors for assumed scattering in r²SCAN, PBEsol, LAK, HSE06 and r²SCAN with spin–orbit coupling, at 295 K, and any bands' parts of them, come instead from further runs, in which our own code summed the weak-field limit of Chambers's formula over the sheets' triangles, with no orbits. Those sheets were cut at the usual accuracy. In r²SCAN, PBEsol and HSE06 that sum took a denser row of energies, since its terms change sharply with energy.", "definitions": "The Hall tensor R is that of E = (R B) × J, and is negative for electrons. Its mean is a third of its trace. The Hall density is 1/|eR|, from that mean, and counts the carriers only for a single round pocket. ρλ is the resistivity times an equal path, and its mean is that of the mean conductivity. The Hall mobility is the size of the mean R over the mean resistivity, so in an anisotropic metal it mixes directions. It's left out where the anisotropy is extreme, or puts it above the mobility for every choice of axes. The ballistic conductance is per area of the named plane. x lies along a, y in the plane of a and b, and z at right angles to both.", "tests": "Our tests, as shares of a Hall tensor's largest component (or of 0.5e-10 m³/C, if that is more), for assumed scattering: in the main method, finer meshes and sheets moved about 4,000 metals' tensors at 0 K by a median 0.3%, about one in 100 by over 10%, and the worst by 56%. Our own sum over the triangles stands in for the orbits where the usual sheets failed, where ρλ differs over tenfold between directions, or where the tensors at 0 and 295 K lie very far apart. In PBEsol, VASP with BoltzTraP2 repeated 131 cells of up to 8 atoms within a median 2.5% for equal paths and 5% for equal times, though a tenth were over about 20% off, and the worst 73%. The finer settings moved the mean transverse magnetoresistance at 100 T nm by a median 0.3% of itself and up to 20%, where it's over 0.001%. HSE06's k-mesh is twice as coarse as the others', and neither it nor the phonons' meshes were tested.", "lab_check": "Our Hall coefficients missed their lab check, which was fixed beforehand for equal paths. In 15 nonmagnetic compounds at room temperature, two of them silicides and none an aluminide, the main method's differed from the measured ones by a median 59%, with one sign wrong, and 5 of 14 elements' signs were wrong too. For equal times the compounds' differed by 57%, with no sign wrong. With the phonons' own scattering they differed by 39%, with no sign wrong, in the 14 that gave a value. Most of the measurements are of films or were read off figures, and three doubtful ones were left out. Other studies of three of our worst misses, which we looked for only afterwards, differ from those used by up to tenfold and lie nearer to ours, so these figures may overstate our errors up to twofold.", "series": ["The Lu–Pt system: Hall coefficients", "Crystals in P6_3/mcm with 6 Pt and 4+6 X in the primitive cell: Hall coefficients", "Crystals in P6_3/mcm with 4+6 Lu and 6 X in the primitive cell: Hall coefficients"], "doubts": ["Some of these results are doubtful; see the notes after them."], "with_the_phonons'_scattering": "Its phonons weren't calculated, so its stability is unchecked too.", "Hall_coefficient_at_295_K_for_assumed_scattering_1e-10_m3_C": {"r²SCAN": {"equal_mean_free_paths": {"field along a": 0.973, "field along c": -0.689, "mean": 0.419}, "equal_relaxation_times": {"field along a": 2.42, "field along c": 0.739, "mean": 1.86}}, "PBEsol": {"equal_mean_free_paths": {"field along a": 1.13, "field along c": -0.314, "mean": 0.648}, "equal_relaxation_times": {"field along a": 2.21, "field along c": 0.834, "mean": 1.75}}, "LAK": {"equal_mean_free_paths": {"field along a": 1.03, "field along c": -1.01, "mean": 0.349}, "equal_relaxation_times": {"field along a": 2.66, "field along c": 0.557, "mean": 1.96}}, "HSE06": {"equal_mean_free_paths": {"field along a": 0.752, "field along c": -0.142, "mean": 0.454}, "equal_relaxation_times": {"field along a": 2.36, "field along c": 0.276, "mean": 1.66}}, "r²SCAN with spin–orbit coupling": {"equal_mean_free_paths": {"field along a": 1.57, "field along c": -5.01, "mean": -0.621}, "equal_relaxation_times": {"field along a": 5.98, "field along c": -3.54, "mean": 2.81}}}, "its_mean_for_equal_paths": {"sign": "The methods disagree on its sign.", "range_across_methods_1e-10_m3_C": 1.27, "as_percent_of_their_mean_size": 250.0, "equal_times_give_the_opposite_sign_in": ["r²SCAN with spin–orbit coupling"]}, "from_that_mean": {"r²SCAN": {"sign": "as of holes", "Hall_density_1e22_per_cm3": 14.9, "Hall_density_per_atom": 3.29, "Hall_mobility_for_each_nm_of_path_cm2_V_s": 0.226}, "PBEsol": {"sign": "as of holes", "Hall_density_1e22_per_cm3": 9.64, "Hall_density_per_atom": 2.12, "Hall_mobility_for_each_nm_of_path_cm2_V_s": 0.34}, "LAK": {"sign": "as of holes", "Hall_density_1e22_per_cm3": 17.9, "Hall_density_per_atom": 3.95, "Hall_mobility_for_each_nm_of_path_cm2_V_s": 0.194}, "HSE06": {"sign": "as of holes", "Hall_density_1e22_per_cm3": 13.7, "Hall_density_per_atom": 3.03, "Hall_mobility_for_each_nm_of_path_cm2_V_s": 0.256}}, "by_band_in_r²SCAN_for_equal_paths": {"about": "The bands near the Fermi level, upwards in energy, but for those with next to no part. Two that a screw axis sticks together on a face of the zone count as one.", "bands": [{"percent_of_the_conductivity": 25.6, "part_of_the_mean_Hall_coefficient_1e-10_m3_C": 1.71}, {"percent_of_the_conductivity": 63.2, "part_of_the_mean_Hall_coefficient_1e-10_m3_C": 0.213}, {"percent_of_the_conductivity": 11.2, "part_of_the_mean_Hall_coefficient_1e-10_m3_C": -1.5}]}, "magnetoresistance": {"about": "The rise of the resistivity in a field, in % and to no finer than 0.001, for equal paths. It depends only on the field times the path. A mean is over fields and currents along x, y and z. These values have no lab check.", "transverse_mean": {"r²SCAN": {"100 T nm": 2.6, "1000 T nm": 67.0}, "PBEsol": {"100 T nm": 2.6, "1000 T nm": 65.0}, "LAK": {"100 T nm": 2.6, "1000 T nm": 68.0}, "HSE06": {"100 T nm": 2.7, "1000 T nm": 67.0}, "r²SCAN with spin–orbit coupling": {"100 T nm": 2.2, "1000 T nm": 57.0}}, "longitudinal_mean": {"r²SCAN": {"100 T nm": 1.2, "1000 T nm": 27.0}, "PBEsol": {"100 T nm": 1.2, "1000 T nm": 25.0}, "LAK": {"100 T nm": 1.2, "1000 T nm": 28.0}, "HSE06": {"100 T nm": 1.2, "1000 T nm": 26.0}, "r²SCAN with spin–orbit coupling": {"100 T nm": 0.96, "1000 T nm": 22.0}}, "in_r²SCAN_at_100_T_nm": {"field along x": {"current along x": 1.6, "current along y": 3.1, "current along z": 3.0}, "field along y": {"current along x": 3.1, "current along y": 1.5, "current along z": 3.1}, "field along z": {"current along x": 1.6, "current along y": 1.6, "current along z": 0.55}}}, "Fermi_surface": {"r²SCAN": {"rho_lambda_1e-16_ohm_m2": {"along a": 24.3, "along c": 12.5, "mean": 18.5}, "mean_speed_1e5_m_s": 3.1, "ballistic_conductance_1e15_S_m2": {"(0001)": 0.515, "(10-10)": 0.335, "(11-20)": 0.337, "(10-11)": 0.455}}, "PBEsol": {"rho_lambda_1e-16_ohm_m2": {"along a": 25.2, "along c": 12.8, "mean": 19.0}, "mean_speed_1e5_m_s": 2.96, "ballistic_conductance_1e15_S_m2": {"(0001)": 0.5, "(10-10)": 0.323, "(11-20)": 0.324, "(10-11)": 0.444}}, "LAK": {"rho_lambda_1e-16_ohm_m2": {"along a": 23.1, "along c": 12.4, "mean": 18.0}, "mean_speed_1e5_m_s": 3.21, "ballistic_conductance_1e15_S_m2": {"(0001)": 0.523, "(10-10)": 0.348, "(11-20)": 0.352, "(10-11)": 0.464}}, "HSE06": {"rho_lambda_1e-16_ohm_m2": {"along a": 22.9, "along c": 12.3, "mean": 17.7}, "mean_speed_1e5_m_s": 3.59, "ballistic_conductance_1e15_S_m2": {"(0001)": 0.532, "(10-10)": 0.353, "(11-20)": 0.357, "(10-11)": 0.47}}, "r²SCAN with spin–orbit coupling": {"rho_lambda_1e-16_ohm_m2": {"along a": 27.6, "along c": 15.8, "mean": 22.1}, "mean_speed_1e5_m_s": 2.43, "ballistic_conductance_1e15_S_m2": {"(0001)": 0.421, "(10-10)": 0.291, "(11-20)": 0.294, "(10-11)": 0.374}}}, "at_0_K": {"Hall_coefficient_1e-10_m3_C": {"r²SCAN": {"equal_mean_free_paths": {"field along a": 1.09, "field along c": -1.5, "mean": 0.225}, "equal_relaxation_times": {"field along a": 2.38, "field along c": 0.769, "mean": 1.84}}}, "largest_change_of_a_component_with_finer_meshes_and_sheets_in_r²SCAN": {"equal_mean_free_paths": {"1e-10_m3_C": 0.014, "percent_of_the_largest_component": 0.9}, "equal_relaxation_times": {"1e-10_m3_C": 0.063, "percent_of_the_largest_component": 2.7}}}, "copper_calculated_likewise": {"Hall_coefficient_at_295_K_1e-10_m3_C": {"with_the_phonons'_scattering": {"r²SCAN": -0.399, "PBEsol": -0.389, "RPBE": -0.477}, "equal_mean_free_paths": {"r²SCAN": -0.357, "PBEsol": -0.358, "LAK": -0.35, "HSE06": -0.375}, "equal_relaxation_times": {"r²SCAN": -0.452, "PBEsol": -0.453, "LAK": -0.444, "HSE06": -0.472}}, "transverse_magnetoresistance_at_100_T_nm_percent": {"r²SCAN": 0.027, "PBEsol": 0.027, "LAK": 0.027, "HSE06": 0.028}}, "structure_in_r²SCAN": {"conventional_cell": {"lengths_A": [8.2745, 8.2745, 5.9486], "angles_deg": [90.0, 90.0, 120.0]}, "primitive_vectors_A": [[8.2745, 0.0, 0.0], [-4.1372, 7.1659, 0.0], [0.0, 0.0, 5.9486]], "fractional_sites": [["Lu", 0.3333, 0.6667, 0.0], ["Lu", 0.6667, 0.3333, 0.5], ["Lu", 0.6667, 0.3333, 0.0], ["Lu", 0.3333, 0.6667, 0.5], ["Lu", 0.2465, 0.0, 0.25], ["Lu", 0.0, 0.2465, 0.25], ["Lu", 0.7535, 0.7535, 0.25], ["Lu", 0.7535, 0.0, 0.75], ["Lu", 0.0, 0.7535, 0.75], ["Lu", 0.2465, 0.2465, 0.75], ["Pt", 0.6045, 0.0, 0.25], ["Pt", 0.0, 0.6045, 0.25], ["Pt", 0.3955, 0.3955, 0.25], ["Pt", 0.3955, 0.0, 0.75], ["Pt", 0.0, 0.3955, 0.75], ["Pt", 0.6045, 0.6045, 0.75]]}, "notes_on_the_results": {"doubts": ["In HSE06 the program warned of a possible lower state, with a gap or unpaired spins, though true metals can get that warning too. None was searched for.", "For a field along at least one axis, the Hall coefficient's sign depends on the scattering.", "In r²SCAN its bands' parts of the mean Hall coefficient for equal paths nearly cancel, so unequal scattering could change even its sign.", "In LAK the Hall tensor's terms change sharply with energy, which our row of energies may not resolve, so at 295 K it may be 10% off or more."]}, "run_times": ["r²SCAN relaxation of the crystal, with a search for lower electronic states, in our DFT code (16 atoms): 666 s on 32 vCPUs (Intel Xeon).", "r²SCAN Fermi sheets at 295 K, with their orbits in a magnetic field, in our DFT code, in which at least one calculation stopped for want of memory: 337 s on 16 vCPUs (AMD EPYC 9755).", "r²SCAN Fermi sheets at 295 K, with their orbits in a magnetic field, in our DFT code (16 atoms): 127 s on 16 vCPUs (Intel Xeon).", "r²SCAN Fermi sheets at 0 K, with their orbits in a magnetic field, in our DFT code, 2 runs (16 atoms): 117 to 674 s each on 16 vCPUs (Intel Xeon).", "PBEsol Fermi sheets at 295 K, with their orbits in a magnetic field, in our DFT code, in which at least one calculation stopped for want of memory: 188 s on 16 vCPUs (AMD EPYC).", "PBEsol Fermi sheets at 295 K, with their orbits in a magnetic field, in our DFT code (16 atoms): 420 s on 16 vCPUs (Intel Xeon).", "LAK Fermi sheets at 295 K, with their orbits in a magnetic field, in our DFT code, in which at least one calculation stopped for want of memory: 296 s on 16 vCPUs (Intel Xeon).", "LAK Fermi sheets at 295 K, with their orbits in a magnetic field, in our DFT code (16 atoms): 172 s on 16 vCPUs (AMD EPYC 9755).", "HSE06 Fermi sheets at 295 K, with their orbits in a magnetic field, in our DFT code, in which at least one calculation stopped for want of memory: 471 s on 16 vCPUs (Intel Xeon).", "HSE06 Fermi sheets at 295 K, with their orbits in a magnetic field, in our DFT code (16 atoms): 291 s on 16 vCPUs (AMD EPYC 9755).", "r²SCAN with spin–orbit coupling Fermi sheets at 295 K, with their orbits in a magnetic field, in our DFT code, in which at least one calculation stopped for want of memory: 620 s on 16 vCPUs (AMD EPYC).", "r²SCAN with spin–orbit coupling Fermi sheets at 295 K, with their orbits in a magnetic field, in our DFT code (16 atoms): 438 s on 16 vCPUs (Intel Xeon).", "r²SCAN Fermi sheets at 295 K, for the sum over their triangles, in our DFT code, 2 runs (16 atoms): 926 to 1,948 s each on 16 vCPUs (Intel Xeon).", "PBEsol Fermi sheets at 295 K, for the sum over their triangles, in our DFT code, 3 runs (16 atoms): 92 to 2,324 s each on 16 vCPUs (Intel Xeon).", "LAK Fermi sheets at 295 K, for the sum over their triangles, in our DFT code, 2 runs (16 atoms): 63 to 517 s each on 16 vCPUs (AMD EPYC).", "HSE06 Fermi sheets at 295 K, for the sum over their triangles, in our DFT code, 3 runs (16 atoms): 256 to 3,635 s each on 16 vCPUs (Intel Xeon).", "r²SCAN with spin–orbit coupling Fermi sheets at 295 K, for the sum over their triangles, in our DFT code, 2 runs (16 atoms): 299 to 2,051 s each on 16 vCPUs (AMD EPYC, Intel Xeon)."]}